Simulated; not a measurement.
{"formula": "Hf2Pd9Sn", "space_group": "P4/mmm", "property": "Mössbauer parameters", "of": {"nucleus": "119Sn"}, "method": {"name": "r²SCAN", "program": "dft", "known_error": "In our tests its isomer shifts missed 27 measured ones by 0.12 mm/s on average, and its splittings were typically a quarter off, and too large for tin(II)."}, "notes": ["The parameters are for atoms at rest. Velocities are for the γ ray of 23.87 keV. The splitting has the sign of eQVzz, for the excited level's tabulated quadrupole moment Q of −132 mb (Stone, IAEA, INDC(NDS)-0833, 2021).", "The isomer shift is against CaSnO₃ or SnO₂, from the density at the nucleus by a straight line that is fitted to the measured shifts of 27 sites. How well it ranks similar crystals hasn't been tested.", "Spin–orbit coupling is left out, which can move the gradients at and beside Hf and Sn. In our tests it moved some heavy elements' by next to nothing, and Bi's in Bi₂Se₃ by over half."], "structure": {"cell": {"a": 3.985, "c": 11.98}, "sites": [["Hf", "2g", 0, 0, 0.3335], ["Pd", "1c", 0.5, 0.5, 0], ["Pd", "2e", 0, 0.5, 0.5], ["Pd", "2h", 0.5, 0.5, 0.3345], ["Pd", "4i", 0, 0.5, 0.1708], ["Sn", "1a", 0, 0, 0]], "relaxed_in": "r²SCAN", "starting_structure": "a calculated one from the Alexandria database"}, "values": {"sites": {"Sn": {"isomer_shift_mm_per_s": 1.73, "quadrupole_splitting_mm_per_s": -0.13, "Vzz_1e21_V_per_m2": 1.56, "asymmetry": 0, "Vzz_axis": "along c"}}}, "ground_state": {"method": "r²SCAN", "program": "dft", "energy_above_hull_meV_per_atom": 0, "magnetic_order": "none"}, "notes_on_the_results": {"notes": ["At Sn, a coarser mesh of k-points changes the quadrupole splitting by 0.02 mm/s.", "By Löwdin's projections, Sn's valence shell holds 1.44 s and 2.55 p electrons, of which the p orbital along the axis of Vzz holds 0.86 electrons, and the two across it 0.85 each on average. These counts move charge from anions to cations, so they compare only between sites with like neighbours, and to about 0.03 electron. In our tests an imbalance of under 0.2 electron followed the gradient poorly. In a few test crystals an s electron was worth about +3.6 mm/s of shift, and a p electron −0.4."]}, "run_times": {"this_property": ["r²SCAN single point with electric field gradients (12 atoms, 972 k-points): 23 s on 16 vCPUs (AMD EPYC).", "r²SCAN single point with electric field gradients (12 atoms, 486 k-points): 39 s on 4 vCPUs (AMD EPYC).", "r²SCAN single point (12 atoms, 486 k-points): 49 s on 4 vCPUs (AMD EPYC).", "Together these used 12 vCPU-minutes."]}}